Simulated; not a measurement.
{"fragment": "Al(acac)I", "formula": "AlC5H7O2I", "abbreviations": {"acac": "acetylacetonate, C5H7O2"}, "face": "Al₃Sc(111)", "about": "Part of a network of reactions for the thermal atomic layer deposition of Al3Sc on itself. The slab was cut from the crystal at rev-vdW-DF2's lattice (a = 4.094 Å), and is 7.3 Å thick, with its lowest 50% of atoms held and Al and Sc outermost. In rev-vdW-DF2 it had the lowest surface energy of 9 endings of 5 low-index faces that aren't polar, each in its smallest cell, at chemical potentials midway between those of the film's equilibria with its two neighbouring solids. In rev-vdW-DF2's tests of this slab with Cl, CO and an adatom, a finer k-mesh than the energies' moved an energy of adsorption by up to 0.03 eV (2.3%), a wider cell (where the site was the same) by 0.04 eV (2.8%), and more held layers by 0.11 eV (7.6%), where the percentages are of those energies' mean size.", "method": "Plane-wave PAW DFT. rev-vdW-DF2 made the structures and vibrations, from starts that learned potentials proposed, and r²SCAN+rVV10, optB88-vdW and RPBE are single points on those structures. optB88-vdW is close kin to rev-vdW-DF2, so their agreement shows little, and RPBE has no dispersion, so it binds large fragments too weakly. A star marks what is adsorbed. Each fragment is alone in its cell on a clean face, where a film that grows is crowded and rough. Energies are electronic, with no zero-point energy unless they say so. The slab is Al48Sc16, with its lowest 32 atoms held, in a cell of 1.16 nm² by 25 Å, with a dipole correction. Its k-mesh is 2×2 shifted for structures and 3×3 shifted for energies, which are extrapolated from a Gaussian smearing of 0.2 eV. Each energy had a search for lower electronic states. rev-vdW-DF2's also tested for a magnet, and the other methods have spin only where it found one. Free molecules and solids were relaxed in rev-vdW-DF2 too, in cells and meshes of their own, and each method has one cutoff for them and the slab. Atoms count as bonded within 1.22 times the sum of their covalent radii plus 0.1 Å, and hollows of different stacking aren't told apart. Wavenumbers are with the slab held still, so by the reduced mass the stretch of a bond to one of its atoms is too low, by up to about half where that atom is much the lighter.", "search": "The learned potential PET-MAD relaxed 112 starts, which were made by docking it at random sites. It then tried 96 changes to the lowest. Another learned potential relaxed 144 more starts. DFT relaxed 6 of the proposed structures. Its state came from none of those searches' starts, but from a second search or a saddle's descent.", "known_errors": ["Against 9 binding energies of H, O and small molecules on Ru, Rh and Ir, derived from measurements, the mean absolute error was 0.33 eV (29% of the mean size) in rev-vdW-DF2, 0.49 (43%) in r²SCAN+rVV10, 0.33 (29%) in optB88-vdW and 0.29 (25%) in RPBE. In rev-vdW-DF2, all of them were too strong. RPBE's error is mostly that of NH₃ and two alkanes, which it binds too weakly or not at all. In rev-vdW-DF2, 7 differences between them of over 0.2 eV (0.61 on average) were 25% off, and 100% had the right sign. So rev-vdW-DF2 missed our pass mark (0.2 eV and 25%, with differences under 50% off and 85% right in sign). Trends between faces are barely tested. No measured case had a halogen, a precursor or a large ligand, or was on Mo or a compound.", "In all 26 whole reactions that were checked against tabulated enthalpies (of metal halides, carbonyls and RuO₄), all four methods put the way from the gaseous precursor to the film too far uphill, by a mean 1.6 to 1.9 eV a molecule (47% to 57% of the mean size). Their spread doesn't show this error, and how it's shared among the steps is unknown.", "A random 75 early fragments were searched again, about three times as hard and from another seed. In rev-vdW-DF2 that found a state over 0.1 eV lower (3% of a mean formation energy) in 6 of them, by at most 0.8 eV. The larger ones among them had had about 50 to 65 starts on PET-MAD, where later ones have 112."], "first_starts_that_became_something_else_on_PET-MAD": {"Al(acac)* + I*": 11, "Al(cyclo[C(CH3)(O)C(CH3)(O)CH])I*": 2, "AlO(CH3CCHC(CH3)O)I*": 2}, "formation_energy_eV": {"reaction": "Al(solid) + 5 CH4(g) + 2 H2O(g) + HI(g) → Al(acac)I* + 9 H2(g)", "rev-vdW-DF2": 0.97, "r²SCAN+rVV10": 1.47, "optB88-vdW": 0.52, "RPBE": 3.79, "range": "3.27 eV, 194% of their mean size (0.95 eV without RPBE)", "signs": "agree"}, "in_rev-vdW-DF2": {"bonded": "Al to 2 Al and 1 Sc; O to 1 Al and 1 Sc; O to 2 Al and 1 Sc; I to 1 Sc", "bonds_to_the_slab_Å": {"Al1–Al(s)": [2.58, 2.59], "Al1–Sc(s)": [3.08], "O7–Al(s)": [1.85], "O7–Sc(s)": [2.13], "O15–Al(s)": [2.02, 2.02], "O15–Sc(s)": [2.22], "I16–Sc(s)": [3.22]}, "own_bonds_Å": {"Al1–C6": 2.08, "C2–C6": 1.52, "C6–O7": 1.47, "C6–C8": 1.49, "C8–C10": 1.35, "C10–C11": 1.49, "C10–O15": 1.42, "Al1–I16": 2.61}, "bader_charge_e": "not given, as its basins were doubtful", "work_function_eV": {"clean": 4.43, "with_it": 3.92}, "d_band_centre_of_the_bonded_atoms_when_clean_eV": 1.95, "largest_move_of_a_slab_atom_Å": 0.38, "wavenumbers_cm-1": "26 39 60 70 105 119 172 179 200 208 220 242 252 275 314 329 359 416 431 481 530 585 667 770 812 838 922 999 1009 1021 1059 1137 1163 1274 1350 1368 1409 1421 1425 1438 1643 2902 2905 2945 2968 3005 3034 3069", "poses_and_their_eV_above_it_on_the_structures_mesh": [["Al to 2 Al and 1 Sc; O to 1 Al and 1 Sc; O to 2 Al and 1 Sc; I to 1 Sc", 0.0], ["Al to 2 Al and 1 Sc; O to 1 Sc; O to 2 Al and 1 Sc", 0.12], ["Al to 2 Al and 1 Sc; C to 1 Sc; H to 1 Sc; C to 1 Al and 1 Sc; O to 1 Al; C to 1 Al; I to 1 Sc", 0.18]], "structure_Å": "Al1 0.00 0.00 1.82; C2 2.44 0.68 3.45; H3 3.51 0.51 3.67; H4 2.34 1.68 2.98; H5 1.89 0.70 4.40; C6 1.91 -0.40 2.53; O7 2.68 -0.36 1.28; C8 2.00 -1.76 3.13; H9 1.89 -1.79 4.22; C10 2.17 -2.94 2.52; C11 2.28 -4.27 3.20; H12 2.20 -4.15 4.29; H13 3.24 -4.76 2.97; H14 1.48 -4.96 2.87; O15 2.26 -3.03 1.11; I16 -2.00 0.97 3.20; Sc(s) -2.20 1.11 -0.02; Al(s) 0.62 1.44 -0.23; Al(s) -0.85 -1.50 -0.12; Sc(s) 3.51 1.09 -0.05; Al(s) 2.10 -1.44 -0.11; Sc(s) 0.66 -3.93 -0.13; Al(s) 3.64 -3.91 -0.06"}, "doubts": ["Some of these results are doubtful; see the notes after them."], "notes_on_the_results": {"doubts": ["In DFT 2 of its 6 starts didn't stay whole, and the lowest of those became Al(CH3CCHC(CH3)O)I* + O*, so this minimum may be a high and short-lived one, whose energy is no guide to how strongly the face binds it."]}, "run_times": ["a search for a fragment's poses with the learned potential PET-MAD (80 atoms): 1,108 s on 16 vCPUs (Intel Xeon).", "relaxations with a learned potential, and not DFT (80 atoms): 25 s on one shared H100.", "rev-vdW-DF2 relaxation of a slab, 7 runs (64 to 80 atoms): 17 to 360 s each on 16 vCPUs (AMD EPYC, Intel Xeon).", "rev-vdW-DF2 single point on a slab, with a search for lower electronic states, 3 runs (64 to 80 atoms): 14 to 164 s each on 16 vCPUs (AMD EPYC).", "r²SCAN+rVV10 single point on a slab, with a search for lower electronic states, 2 runs (64 to 80 atoms): 59 to 84 s each on 16 vCPUs (AMD EPYC).", "optB88-vdW single point on a slab, with a search for lower electronic states, 2 runs (64 to 80 atoms): 23 to 42 s each on 16 vCPUs (AMD EPYC).", "RPBE single point on a slab, with a search for lower electronic states, 2 runs (64 to 80 atoms): 12 to 45 s each on 16 vCPUs (AMD EPYC).", "rev-vdW-DF2 force constants of an adsorbate by finite differences in the DFT code, 3 runs (80 atoms): 325 to 902 s each on 16 vCPUs (AMD EPYC, Intel Xeon)."]}